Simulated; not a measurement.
{"formula": "HfZrCo2Ir2Zn2", "space_group": "P-4m2", "property": "plasma frequency and Fermi velocity", "method": {"name": "r²SCAN", "program": "The DFT code and BoltzTraP2 26.3.1", "known_error": "In our tests on 28 metals, its plasma frequencies missed the measured ones by 13% in the median and were mostly too high, most of all in the magnets Fe and FeSn, at 1.7 and 2.6 times the measured."}, "notes": ["BoltzTraP2 interpolated the bands from 968 irreducible k-points. The sums over the Fermi surface are at 300 K, without spin–orbit coupling. The plasma frequency is Drude's, unscreened. All electrons are taken to have one mean free path λ, which isn't calculated. Correlations that make electrons heavier are left out.", "These are the figures of the magnetic order that is given, and can change much with that order.", "The remaining notes are on the crystal's structure and ground state.", "r²SCAN puts the magnetic metals Cr, Fe and Co too low in energy beside many of their compounds, so one that has been made can seem unstable, most of all where that element is among its competing phases.", "r²SCAN can give a metal moments that are too large, or that the real one lacks, and can choose the wrong order."], "structure": {"cell": {"a": 4.402, "c": 6.12}, "sites": [["Hf", "1a", 0, 0, 0], ["Zr", "1c", 0.5, 0.5, 0.5], ["Co", "2g", 0, 0.5, 0.2481], ["Ir", "2g", 0, 0.5, 0.7521], ["Zn", "1b", 0.5, 0.5, 0], ["Zn", "1d", 0, 0, 0.5]], "relaxed_in": "r²SCAN", "starting_structure": "a calculated one from the Open Quantum Materials Database"}, "values": {"plasma_frequency_eV": 3.0, "rms_fermi_velocity_1e5_m_per_s": 3.8, "resistivity_times_mean_free_path_1e-16_ohm_m2": 21.9, "lowest_plasma_frequency_eV": 1.95, "highest_plasma_frequency_eV": 3.41, "resistivity_times_mean_free_path_along_best_axis_1e-16_ohm_m2": 17.6, "resistivity_times_mean_free_path_along_worst_axis_1e-16_ohm_m2": 43.3}, "ground_state": {"method": "r²SCAN", "program": "dft", "energy_above_hull_meV_per_atom": 104, "magnetic_order": "antiferromagnetic"}, "notes_on_the_results": {"notes": ["The plasma frequency is 3.41 eV in the ab plane and 1.95 along c, with a root mean square of 3.00. On their own k-mesh, these sums have 0.35 states per eV and atom at the Fermi level.", "The resistivity times λ is 17.6 × 10⁻¹⁶ Ω m² in the ab plane and 43.3 along c, with a harmonic mean of 21.9."]}, "run_times": {"this_property": ["r²SCAN single point with band energies, 9 runs (16 atoms, 400 k-points, spin-polarised): from 71 s (bands at 152 k-points) to 6.1 min (bands at 320 k-points) on 16 vCPUs, summing to 22 min.", "BoltzTraP2, band interpolation and Boltzmann transport, 4 runs (16 atoms, 20 bands): from 7 s (152 irreducible k-points) to 12 s (968 irreducible k-points) on 4 vCPUs (Intel Xeon), summing to 39 s.", "Together these used 6.0 vCPU-hours."]}}